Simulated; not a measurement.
{"material": "amorphous Al₁O₀.₃₃N₀.₇₈ on Ge", "family": "amorphous insulators on silicon, germanium and other cubic channels", "design": {"channel": "Ge", "host": "Al", "guest": null, "share": 0.1, "nitrogen": 0.7}, "what": "one periodic stack of amorphous Al₁O₀.₃₃N₀.₇₈ and Ge(001), with two interfaces", "formula": "Al82Ge88N72O31", "method": "A stack is periodic, with two abrupt interfaces on Ge(001), and has no native oxide, interlayer, hydrogen or fixed charge. The insulator has just enough extra anions to take the electrons of the faces' cut bonds. The insulator was melted and quenched between the faces by the learned potential PET-MAD, with every mass set to 25 u, under restraints that keep the channel whole, its back bonds free of anions, the anions apart and the film unpolarised. Then r²SCAN relaxed it for up to about eight steps at one k-point, with the channel's inner planes held, and lined up the two sides by the potentials at their atoms. The insulator's edges are medians over 6 cells of the glass alone, which PET-MAD quenched and r²SCAN relaxed. They are from PBE0 with 1/ε∞ of exact exchange, in one snapshot of PET-MAD's zero-point and 300 K vibrations. The channel's edges are HSE06's at r²SCAN's lattice, with the valence edge raised as spin–orbit coupling raises r²SCAN's. The code is our DFT code, but for the channel's lattice and spin–orbit shift and the glass's ε∞, which are VASP's.", "check_against_measurements": {"summary": "This method failed its check, against internal photoemission from one group on 12 channels and photoemission from seven groups on silicon. Between channels, a change in the insulator's conduction edge over the channel's valence edge was 0.68 eV off (root mean square), where 0.5 was allowed and predicting no change gives 0.70. A change of insulator was 0.69 eV off for electrons, against 0.64, and 0.87 for holes, against 0.92. Without silica, both were about twice as far off as predicting no change. Against internal photoemission, the conduction edges of insulators other than silica lay 0.5 eV too low on silicon, on average, and 0.5 eV too high on germanium. Barriers for holes were 0.7 eV too high on average, and Al₂O₃'s and HfO₂'s on silicon 0.9 to 2.3 eV too high. Nine of the alloy channels weren't compared, SiGe among them. The channel's gap, which the barrier for electrons subtracts, is unchecked, as are the density, the permittivity and the bonds.", "properties": {}}, "caveats": ["The potential feels no long-range field, and it sets where the ions near the interface end up, and so the interface's dipole. Melting eight pairs again in r²SCAN moved their mean barriers by up to 0.7 eV, and the standard errors leave that out.", "A stack has a gap if r²SCAN gives it over 0.3 eV at its one k-point. The others are averaged in, and the mean is unsound if they are the majority.", "By our own rule, a cell is partly crystallised if its cations' strongest Bragg peak is over half a perfect crystal's. Glassy ones have 0.15 to 0.4 of it, and some lie between.", "The hybrid's gaps of these glasses can miss those of real films by about 2 eV either way. Silica's is 9.9 eV against a measured 8.9 (Afanas'ev and Stesmans, 2000)."], "this_stack": {"electron_barrier_ev": null, "hole_barrier_ev": null, "r2scan_gap_at_one_k_point_ev": 0.018}, "mean_of_all_stacks": {"electron_barrier_ev": null, "hole_barrier_ev": null, "percent_with_a_gap": 10.0}, "partly_crystallised": false, "strongest_bragg_peak_of_the_cations": 0.168, "mean_atom_of_the_channel_faces": {"bonds_to_insulator_anions": 1.625, "bonds_to_insulator_cations": 0.188, "bonds_along_the_face": 0.375, "share_with_under_four_bonds": 0.062}, "largest_force_left_ev_angstrom": 0.105, "quench_ps": 13.8, "structure_from_learned_potential": {"lattice_angstrom": [[11.361, 0.0, 0.0], [0.0, 11.361, 0.0], [0.0, 0.0, 34.033]], "sites_fractional": [["Ge", 0.9904, 0.9971, 0.4174], ["Ge", 0.2876, 0.2814, 0.4113], ["Ge", 0.0402, 0.554, 0.414], ["Ge", 0.209, 0.7076, 0.4132], ["Ge", 0.4937, 0.0217, 0.4197], ["Ge", 0.7459, 0.2209, 0.4133], ["Ge", 0.4662, 0.4229, 0.4226], ["Ge", 0.7938, 0.7694, 0.4195], ["Ge", 0.1263, 0.3826, 0.3769], ["Ge", 0.3806, 0.1317, 0.3705], ["Ge", 0.1291, 0.8779, 0.3755], ["Ge", 0.3804, 0.6082, 0.3815], ["Ge", 0.6286, 0.3726, 0.3773], ["Ge", 0.8781, 0.1143, 0.37], ["Ge", 0.6222, 0.8706, 0.3838], ["Ge", 0.8802, 0.6306, 0.3725], ["Ge", 0.0019, 0.2533, 0.3346], ["Ge", 0.2528, 0.0007, 0.3336], ["Ge", 0.0041, 0.7566, 0.3323], ["Ge", 0.2533, 0.5016, 0.334], ["Ge", 0.5079, 0.2551, 0.3319], ["Ge", 0.7407, 0.9902, 0.3344], ["Ge", 0.4999, 0.7463, 0.3386], ["Ge", 0.7513, 0.4996, 0.335], ["Ge", 0.125, 0.125, 0.2921], ["Ge", 0.375, 0.375, 0.2921], ["Ge", 0.125, 0.625, 0.2921], ["Ge", 0.375, 0.875, 0.2921], ["Ge", 0.625, 0.125, 0.2921], ["Ge", 0.875, 0.375, 0.2921], ["Ge", 0.625, 0.625, 0.2921], ["Ge", 0.875, 0.875, 0.2921], ["Ge", 0.0, 0.0, 0.2504], ["Ge", 0.25, 0.25, 0.2504], ["Ge", 0.0, 0.5, 0.2504], ["Ge", 0.25, 0.75, 0.2504], ["Ge", 0.5, 0.0, 0.2504], ["Ge", 0.75, 0.25, 0.2504], ["Ge", 0.5, 0.5, 0.2504], ["Ge", 0.75, 0.75, 0.2504], ["Ge", 0.125, 0.375, 0.2086], ["Ge", 0.375, 0.125, 0.2086], ["Ge", 0.125, 0.875, 0.2086], ["Ge", 0.375, 0.625, 0.2086], ["Ge", 0.625, 0.375, 0.2086], ["Ge", 0.875, 0.125, 0.2086], ["Ge", 0.625, 0.875, 0.2086], ["Ge", 0.875, 0.625, 0.2086], ["Ge", 0.0, 0.25, 0.1669], ["Ge", 0.25, 0.0, 0.1669], ["Ge", 0.0, 0.75, 0.1669], ["Ge", 0.25, 0.5, 0.1669], ["Ge", 0.5, 0.25, 0.1669], ["Ge", 0.75, 0.0, 0.1669], ["Ge", 0.5, 0.75, 0.1669], ["Ge", 0.75, 0.5, 0.1669], ["Ge", 0.125, 0.125, 0.1252], ["Ge", 0.375, 0.375, 0.1252], ["Ge", 0.125, 0.625, 0.1252], ["Ge", 0.375, 0.875, 0.1252], ["Ge", 0.625, 0.125, 0.1252], ["Ge", 0.875, 0.375, 0.1252], ["Ge", 0.625, 0.625, 0.1252], ["Ge", 0.875, 0.875, 0.1252], ["Ge", 0.9997, 0.0062, 0.0791], ["Ge", 0.2508, 0.2466, 0.0834], ["Ge", 0.9904, 0.5111, 0.084], ["Ge", 0.2447, 0.7519, 0.0828], ["Ge", 0.4988, 0.0066, 0.0829], ["Ge", 0.7495, 0.2507, 0.0803], ["Ge", 0.5046, 0.5024, 0.0807], ["Ge", 0.7433, 0.7519, 0.0833], ["Ge", 0.124, 0.3844, 0.0492], ["Ge", 0.377, 0.1277, 0.0382], ["Ge", 0.1276, 0.8757, 0.0371], ["Ge", 0.3754, 0.6339, 0.0414], ["Ge", 0.6304, 0.3785, 0.0357], ["Ge", 0.8749, 0.1357, 0.0342], ["Ge", 0.6176, 0.8765, 0.0423], ["Ge", 0.8582, 0.6276, 0.0388], ["Ge", 0.9888, 0.3067, 0.9996], ["Ge", 0.2923, 0.9669, 0.9973], ["Ge", 0.9692, 0.7699, 0.9978], ["Ge", 0.2592, 0.4902, 0.005], ["Ge", 0.477, 0.2803, 0.994], ["Ge", 0.7565, 0.9807, 0.9984], ["Ge", 0.4524, 0.7948, 0.0], ["Ge", 0.7622, 0.4893, 0.9872], ["Al", 0.3652, 0.0766, 0.6417], ["N", 0.4244, 0.5857, 0.549], ["Al", 0.2571, 0.1861, 0.8617], ["Al", 0.2652, 0.1526, 0.5632], ["Al", 0.7889, 0.6851, 0.5654], ["Al", 0.0305, 0.2814, 0.6877], ["Al", 0.4335, 0.5279, 0.8509], ["N", 0.7417, 0.4552, 0.5071], ["N", 0.0705, 0.3426, 0.7383], ["Al", 0.3774, 0.8379, 0.4779], ["N", 0.0687, 0.9695, 0.595], ["N", 0.5337, 0.5333, 0.7184], ["N", 0.1387, 0.6254, 0.5291], ["O", 0.2982, 0.8568, 0.525], ["Al", 0.3585, 0.326, 0.4963], ["O", 0.057, 0.457, 0.904], ["O", 0.7058, 0.7891, 0.9203], ["O", 0.267, 0.7706, 0.8051], ["N", 0.9809, 0.6974, 0.9462], ["N", 0.7108, 0.7972, 0.7198], ["Al", 0.2816, 0.9563, 0.9032], ["Al", 0.2448, 0.5192, 0.7961], ["Al", 0.3718, 0.1418, 0.7851], ["Al", 0.6579, 0.8979, 0.5787], ["Al", 0.9436, 0.2053, 0.4925], ["N", 0.2403, 0.9698, 0.6532], ["O", 0.1893, 0.0726, 0.5245], ["N", 0.2532, 0.276, 0.9063], ["Al", 0.612, 0.658, 0.9229], ["O", 0.7704, 0.0116, 0.7987], ["Al", 0.9073, 0.9274, 0.6104], ["Al", 0.6201, 0.3847, 0.9167], ["Al", 0.1681, 0.8606, 0.7746], ["N", 0.6551, 0.7515, 0.5499], ["Al", 0.3931, 0.6158, 0.6009], ["Al", 0.4829, 0.7885, 0.6395], ["N", 0.497, 0.6197, 0.644], ["O", 0.2536, 0.225, 0.8102], ["N", 0.9953, 0.3516, 0.5222], ["Al", 0.1406, 0.0363, 0.8157], ["O", 0.0142, 0.1253, 0.9289], ["Al", 0.1555, 0.5813, 0.6392], ["Al", 0.3987, 0.8598, 0.7945], ["Al", 0.7999, 0.1848, 0.7035], ["Al", 0.0507, 0.0063, 0.5419], ["N", 0.912, 0.4311, 0.9745], ["Al", 0.5106, 0.0247, 0.8571], ["Al", 0.271, 0.541, 0.5468], ["O", 0.4914, 0.4057, 0.8827], ["O", 0.453, 0.7598, 0.7563], ["N", 0.2495, 0.0276, 0.9505], ["O", 0.7664, 0.5246, 0.6581], ["Al", 0.7626, 0.161, 0.5693], ["N", 0.5007, 0.7558, 0.95], ["N", 0.6558, 0.0191, 0.959], ["Al", 0.9546, 0.8013, 0.8427], ["N", 0.6067, 0.1694, 0.5982], ["Al", 0.5336, 0.665, 0.524], ["O", 0.9884, 0.5273, 0.4644], ["Al", 0.5201, 0.25, 0.6343], ["Al", 0.9982, 0.2552, 0.5686], ["Al", 0.8612, 0.8162, 0.928], ["N", 0.012, 0.6115, 0.6744], ["N", 0.4137, 0.5, 0.791], ["O", 0.3641, 0.3868, 0.9818], ["N", 0.7903, 0.8095, 0.8437], ["N", 0.2422, 0.7664, 0.4593], ["O", 0.5268, 0.1092, 0.8059], ["N", 0.8681, 0.3219, 0.6813], ["N", 0.2476, 0.7916, 0.8973], ["Al", 0.4426, 0.4064, 0.7442], ["N", 0.8828, 0.7676, 0.596], ["Al", 0.855, 0.425, 0.5449], ["O", 0.5479, 0.9858, 0.7397], ["Al", 0.1762, 0.3914, 0.9326], ["Al", 0.6554, 0.3311, 0.4937], ["N", 0.8641, 0.8779, 0.9782], ["N", 0.2619, 0.504, 0.6024], ["N", 0.5301, 0.2562, 0.9423], ["O", 0.2441, 0.4286, 0.5104], ["N", 0.5024, 0.3757, 0.4718], ["O", 0.1198, 0.2833, 0.9687], ["Al", 0.2308, 0.3481, 0.6226], ["Al", 0.124, 0.6771, 0.7116], ["O", 0.7029, 0.277, 0.8225], ["N", 0.9741, 0.8801, 0.8937], ["N", 0.7975, 0.2379, 0.4628], ["N", 0.5421, 0.8881, 0.82], ["N", 0.3617, 0.7918, 0.6026], ["Al", 0.1811, 0.435, 0.7128], ["Al", 0.3062, 0.1024, 0.4884], ["Al", 0.0859, 0.4809, 0.5067], ["O", 0.3508, 0.0413, 0.589], ["N", 0.3965, 0.9926, 0.4601], ["N", 0.6749, 0.5185, 0.9413], ["Al", 0.6207, 0.9901, 0.786], ["N", 0.6856, 0.1904, 0.7389], ["Al", 0.1579, 0.1566, 0.9398], ["N", 0.9209, 0.856, 0.4324], ["N", 0.8965, 0.5908, 0.5414], ["N", 0.2591, 0.6707, 0.6777], ["O", 0.6131, 0.3717, 0.6477], ["N", 0.0232, 0.8506, 0.5204], ["Al", 0.6377, 0.7486, 0.8334], ["N", 0.5391, 0.9605, 0.545], ["Al", 0.7114, 0.0988, 0.482], ["N", 0.4581, 0.2453, 0.752], ["Al", 0.6463, 0.1425, 0.9259], ["N", 0.4491, 0.9286, 0.8974], ["N", 0.5074, 0.1116, 0.6665], ["Al", 0.219, 0.7101, 0.8505], ["Al", 0.7594, 0.6693, 0.7539], ["Al", 0.0072, 0.0378, 0.8887], ["Al", 0.0822, 0.762, 0.9069], ["N", 0.1437, 0.8439, 0.7216], ["Al", 0.6148, 0.2357, 0.784], ["Al", 0.6466, 0.0475, 0.636], ["Al", 0.9705, 0.7354, 0.6417], ["N", 0.6512, 0.6497, 0.7919], ["N", 0.7719, 0.0079, 0.5949], ["Al", 0.0165, 0.7062, 0.5606], ["Al", 0.0983, 0.2784, 0.7882], ["Al", 0.5524, 0.8368, 0.7235], ["N", 0.058, 0.6776, 0.8575], ["N", 0.6567, 0.1901, 0.5223], ["O", 0.774, 0.6767, 0.4601], ["Al", 0.0151, 0.489, 0.7655], ["N", 0.1763, 0.5265, 0.9623], ["O", 0.4399, 0.8425, 0.6861], ["Al", 0.9278, 0.0189, 0.7836], ["N", 0.0907, 0.4309, 0.8118], ["N", 0.3866, 0.1977, 0.5296], ["N", 0.0356, 0.8991, 0.8046], ["N", 0.0329, 0.1362, 0.7936], ["Al", 0.7792, 0.3683, 0.6378], ["Al", 0.9101, 0.9161, 0.4849], ["O", 0.3598, 0.2495, 0.6288], ["N", 0.8795, 0.562, 0.745], ["Al", 0.8101, 0.912, 0.6988], ["N", 0.107, 0.7183, 0.6096], ["Al", 0.3935, 0.5809, 0.6881], ["N", 0.2698, 0.2347, 0.46], ["O", 0.7261, 0.2713, 0.9052], ["N", 0.9306, 0.1272, 0.5414], ["N", 0.2677, 0.5554, 0.8506], ["N", 0.1745, 0.0477, 0.8691], ["Al", 0.416, 0.2769, 0.9036], ["Al", 0.2778, 0.841, 0.6875], ["Al", 0.5458, 0.1355, 0.7181], ["O", 0.4125, 0.1566, 0.8683], ["Al", 0.3956, 0.9026, 0.5638], ["O", 0.595, 0.8909, 0.6272], ["Al", 0.1661, 0.7742, 0.5066], ["O", 0.7513, 0.0521, 0.677], ["Al", 0.5176, 0.6128, 0.7675], ["Al", 0.585, 0.8991, 0.9309], ["N", 0.5203, 0.6622, 0.8735], ["Al", 0.8881, 0.5139, 0.6932], ["N", 0.1582, 0.5667, 0.7497], ["Al", 0.1144, 0.0838, 0.6311], ["N", 0.1337, 0.3956, 0.6624], ["N", 0.9353, 0.8817, 0.6641], ["Al", 0.7571, 0.1943, 0.8603], ["O", 0.3355, 0.4391, 0.7069], ["Al", 0.6098, 0.5218, 0.6691], ["Al", 0.0171, 0.5378, 0.9492], ["O", 0.88, 0.0875, 0.861], ["Al", 0.0356, 0.9697, 0.6983], ["N", 0.5169, 0.7639, 0.4824], ["N", 0.0456, 0.1223, 0.6774], ["Al", 0.529, 0.1297, 0.5504], ["N", 0.7502, 0.9456, 0.4892], ["O", 0.6236, 0.1157, 0.4343], ["N", 0.6581, 0.0632, 0.8763], ["O", 0.9099, 0.9882, 0.7326], ["Al", 0.1959, 0.855, 0.6115], ["Al", 0.4131, 0.7668, 0.9023], ["N", 0.1469, 0.2219, 0.5948], ["Al", 0.6216, 0.8645, 0.506], ["Al", 0.7729, 0.9682, 0.8515], ["Al", 0.8396, 0.5691, 0.4885], ["Al", 0.0999, 0.5158, 0.8581], ["N", 0.8413, 0.3196, 0.5885], ["N", 0.2915, 0.9912, 0.7857], ["N", 0.9894, 0.0632, 0.4655]]}, "structure_after_r2scan": {"lattice_angstrom": [[11.361, 0.0, 0.0], [0.0, 11.361, 0.0], [0.0, 0.0, 34.033]], "sites_fractional": [["Ge", 0.9901, 0.9898, 0.4198], ["Ge", 0.2891, 0.2777, 0.4149], ["Ge", 0.0427, 0.5497, 0.4165], ["Ge", 0.2083, 0.7027, 0.4164], ["Ge", 0.4961, 0.0201, 0.4232], ["Ge", 0.7488, 0.2146, 0.417], ["Ge", 0.4639, 0.4148, 0.4258], ["Ge", 0.795, 0.7629, 0.422], ["Ge", 0.1272, 0.3779, 0.3781], ["Ge", 0.3815, 0.1276, 0.3722], ["Ge", 0.1301, 0.8742, 0.3759], ["Ge", 0.38, 0.6077, 0.3816], ["Ge", 0.6292, 0.3694, 0.3794], ["Ge", 0.8796, 0.1106, 0.3708], ["Ge", 0.6228, 0.8675, 0.3841], ["Ge", 0.8832, 0.625, 0.3735], ["Ge", 0.002, 0.2522, 0.3352], ["Ge", 0.2523, 0.9996, 0.3341], ["Ge", 0.0026, 0.7551, 0.3329], ["Ge", 0.2523, 0.4996, 0.3347], ["Ge", 0.5072, 0.2528, 0.3332], ["Ge", 0.7404, 0.9889, 0.3352], ["Ge", 0.4982, 0.745, 0.3386], ["Ge", 0.7504, 0.4985, 0.3357], ["Ge", 0.125, 0.125, 0.2921], ["Ge", 0.375, 0.375, 0.2921], ["Ge", 0.125, 0.625, 0.2921], ["Ge", 0.375, 0.875, 0.2921], ["Ge", 0.625, 0.125, 0.2921], ["Ge", 0.875, 0.375, 0.2921], ["Ge", 0.625, 0.625, 0.2921], ["Ge", 0.875, 0.875, 0.2921], ["Ge", 0.0, 0.0, 0.2504], ["Ge", 0.25, 0.25, 0.2504], ["Ge", 0.0, 0.5, 0.2504], ["Ge", 0.25, 0.75, 0.2504], ["Ge", 0.5, 0.0, 0.2504], ["Ge", 0.75, 0.25, 0.2504], ["Ge", 0.5, 0.5, 0.2504], ["Ge", 0.75, 0.75, 0.2504], ["Ge", 0.125, 0.375, 0.2086], ["Ge", 0.375, 0.125, 0.2086], ["Ge", 0.125, 0.875, 0.2086], ["Ge", 0.375, 0.625, 0.2086], ["Ge", 0.625, 0.375, 0.2086], ["Ge", 0.875, 0.125, 0.2086], ["Ge", 0.625, 0.875, 0.2086], ["Ge", 0.875, 0.625, 0.2086], ["Ge", 0.0, 0.25, 0.1669], ["Ge", 0.25, 0.0, 0.1669], ["Ge", 0.0, 0.75, 0.1669], ["Ge", 0.25, 0.5, 0.1669], ["Ge", 0.5, 0.25, 0.1669], ["Ge", 0.75, 0.0, 0.1669], ["Ge", 0.5, 0.75, 0.1669], ["Ge", 0.75, 0.5, 0.1669], ["Ge", 0.125, 0.125, 0.1252], ["Ge", 0.375, 0.375, 0.1252], ["Ge", 0.125, 0.625, 0.1252], ["Ge", 0.375, 0.875, 0.1252], ["Ge", 0.625, 0.125, 0.1252], ["Ge", 0.875, 0.375, 0.1252], ["Ge", 0.625, 0.625, 0.1252], ["Ge", 0.875, 0.875, 0.1252], ["Ge", 0.9994, 0.0057, 0.0799], ["Ge", 0.2502, 0.2467, 0.0844], ["Ge", 0.9892, 0.5107, 0.085], ["Ge", 0.2443, 0.7518, 0.0838], ["Ge", 0.498, 0.0073, 0.0841], ["Ge", 0.7495, 0.2505, 0.0814], ["Ge", 0.5036, 0.5029, 0.0817], ["Ge", 0.7429, 0.7525, 0.0842], ["Ge", 0.1232, 0.3836, 0.0507], ["Ge", 0.3744, 0.1261, 0.0396], ["Ge", 0.1275, 0.8762, 0.0385], ["Ge", 0.3746, 0.6337, 0.0426], ["Ge", 0.6293, 0.3782, 0.0378], ["Ge", 0.8737, 0.1343, 0.0354], ["Ge", 0.6157, 0.8762, 0.0438], ["Ge", 0.8581, 0.6275, 0.0402], ["Ge", 0.988, 0.3051, 0.0016], ["Ge", 0.2913, 0.9655, 0.9993], ["Ge", 0.9687, 0.7701, 0.0005], ["Ge", 0.2574, 0.4898, 0.0073], ["Ge", 0.4752, 0.279, 0.9973], ["Ge", 0.7539, 0.9804, 0.0008], ["Ge", 0.4514, 0.795, 0.0019], ["Ge", 0.7609, 0.4892, 0.9903], ["Al", 0.3658, 0.0703, 0.6445], ["N", 0.426, 0.5799, 0.5521], ["Al", 0.2555, 0.1848, 0.8639], ["Al", 0.265, 0.1463, 0.5661], ["Al", 0.7898, 0.6802, 0.5672], ["Al", 0.0309, 0.2759, 0.6903], ["Al", 0.4312, 0.5256, 0.8533], ["N", 0.7456, 0.443, 0.508], ["N", 0.0697, 0.3384, 0.7408], ["Al", 0.3769, 0.8349, 0.4804], ["N", 0.0686, 0.9608, 0.5986], ["N", 0.534, 0.5275, 0.7213], ["N", 0.1386, 0.6203, 0.5327], ["O", 0.2987, 0.8514, 0.5279], ["Al", 0.3542, 0.3202, 0.4995], ["O", 0.0529, 0.4552, 0.9065], ["O", 0.7047, 0.7876, 0.9232], ["O", 0.2667, 0.7691, 0.8084], ["N", 0.9792, 0.6964, 0.9492], ["N", 0.71, 0.7937, 0.7235], ["Al", 0.2799, 0.9549, 0.9052], ["Al", 0.2428, 0.5144, 0.799], ["Al", 0.37, 0.1389, 0.7876], ["Al", 0.6584, 0.8917, 0.5816], ["Al", 0.9515, 0.1981, 0.4961], ["N", 0.2414, 0.9631, 0.6564], ["O", 0.1884, 0.0667, 0.5276], ["N", 0.2505, 0.2744, 0.9088], ["Al", 0.6095, 0.6564, 0.9255], ["O", 0.7698, 0.0063, 0.8019], ["Al", 0.9065, 0.9198, 0.6133], ["Al", 0.6169, 0.3834, 0.92], ["Al", 0.1682, 0.8577, 0.7774], ["N", 0.6548, 0.746, 0.5526], ["Al", 0.3936, 0.6102, 0.6037], ["Al", 0.4837, 0.7824, 0.6422], ["N", 0.4968, 0.614, 0.647], ["O", 0.2526, 0.2229, 0.8127], ["N", 0.998, 0.3447, 0.5253], ["Al", 0.1393, 0.0339, 0.8182], ["O", 0.0131, 0.1193, 0.9329], ["Al", 0.1569, 0.5732, 0.6425], ["Al", 0.3982, 0.8576, 0.7969], ["Al", 0.7955, 0.1794, 0.7069], ["Al", 0.0515, 0.9987, 0.5457], ["N", 0.9109, 0.4305, 0.9781], ["Al", 0.5086, 0.0231, 0.8595], ["Al", 0.2711, 0.5359, 0.5498], ["O", 0.4886, 0.4051, 0.8861], ["O", 0.4541, 0.755, 0.7597], ["N", 0.2498, 0.027, 0.9528], ["O", 0.7659, 0.5163, 0.6609], ["Al", 0.7652, 0.1544, 0.5721], ["N", 0.4986, 0.7543, 0.9521], ["N", 0.6503, 0.0173, 0.962], ["Al", 0.9547, 0.8004, 0.8455], ["N", 0.6071, 0.1637, 0.6007], ["Al", 0.5331, 0.6619, 0.5265], ["O", 0.9904, 0.5222, 0.4669], ["Al", 0.5199, 0.2432, 0.6368], ["Al", 0.9998, 0.2484, 0.5716], ["Al", 0.8595, 0.8145, 0.9311], ["N", 0.0099, 0.6052, 0.679], ["N", 0.4131, 0.4964, 0.7942], ["O", 0.3633, 0.386, 0.9861], ["N", 0.7884, 0.808, 0.8471], ["N", 0.2409, 0.7634, 0.4622], ["O", 0.5243, 0.1064, 0.8091], ["N", 0.8669, 0.3142, 0.6845], ["N", 0.2453, 0.79, 0.9001], ["Al", 0.4412, 0.4025, 0.7469], ["N", 0.8824, 0.7592, 0.5992], ["Al", 0.8568, 0.4159, 0.547], ["O", 0.5434, 0.9811, 0.743], ["Al", 0.1726, 0.3898, 0.9346], ["Al", 0.6404, 0.3313, 0.4998], ["N", 0.8615, 0.8762, 0.9815], ["N", 0.2638, 0.4984, 0.6054], ["N", 0.5267, 0.2553, 0.9455], ["O", 0.2425, 0.4235, 0.5138], ["N", 0.4963, 0.373, 0.476], ["O", 0.1183, 0.2815, 0.9707], ["Al", 0.2309, 0.342, 0.6251], ["Al", 0.1237, 0.6731, 0.7148], ["O", 0.6976, 0.2763, 0.8259], ["N", 0.9712, 0.8785, 0.8965], ["N", 0.8138, 0.2189, 0.4645], ["N", 0.5416, 0.8856, 0.8229], ["N", 0.3606, 0.786, 0.6058], ["Al", 0.1788, 0.4331, 0.7155], ["Al", 0.3046, 0.0976, 0.4916], ["Al", 0.0858, 0.476, 0.5098], ["O", 0.3493, 0.0349, 0.5921], ["N", 0.3983, 0.9909, 0.4633], ["N", 0.6711, 0.5172, 0.9449], ["Al", 0.6194, 0.9889, 0.7885], ["N", 0.6844, 0.1828, 0.7432], ["Al", 0.1573, 0.1553, 0.9416], ["N", 0.9192, 0.8512, 0.4356], ["N", 0.8952, 0.5829, 0.5437], ["N", 0.258, 0.6642, 0.6813], ["O", 0.6127, 0.3639, 0.6508], ["N", 0.0227, 0.8444, 0.5239], ["Al", 0.6339, 0.7462, 0.8365], ["N", 0.5392, 0.9552, 0.5483], ["Al", 0.7154, 0.0947, 0.4852], ["N", 0.4578, 0.2422, 0.755], ["Al", 0.6417, 0.1411, 0.9288], ["N", 0.4469, 0.9272, 0.8999], ["N", 0.5077, 0.1057, 0.6692], ["Al", 0.2174, 0.7066, 0.8532], ["Al", 0.7576, 0.6646, 0.7554], ["Al", 0.0047, 0.037, 0.8914], ["Al", 0.0806, 0.7601, 0.9094], ["N", 0.1441, 0.8399, 0.7245], ["Al", 0.6111, 0.2334, 0.7871], ["Al", 0.6478, 0.042, 0.6383], ["Al", 0.9684, 0.727, 0.645], ["N", 0.652, 0.6454, 0.7947], ["N", 0.772, 0.0016, 0.5981], ["Al", 0.0165, 0.6994, 0.5639], ["Al", 0.0969, 0.2746, 0.7909], ["Al", 0.5514, 0.833, 0.7261], ["N", 0.0562, 0.6759, 0.8607], ["N", 0.6576, 0.1869, 0.5248], ["O", 0.7746, 0.669, 0.4623], ["Al", 0.0145, 0.4832, 0.7684], ["N", 0.1734, 0.5239, 0.9647], ["O", 0.4391, 0.8343, 0.6891], ["Al", 0.9271, 0.0163, 0.7858], ["N", 0.0883, 0.4264, 0.8149], ["N", 0.3861, 0.1923, 0.5327], ["N", 0.035, 0.8969, 0.8074], ["N", 0.0306, 0.1335, 0.7971], ["Al", 0.7781, 0.3603, 0.6402], ["Al", 0.9098, 0.909, 0.4882], ["O", 0.3596, 0.2438, 0.6324], ["N", 0.876, 0.554, 0.7478], ["Al", 0.809, 0.9074, 0.7013], ["N", 0.1056, 0.7095, 0.6135], ["Al", 0.3934, 0.5757, 0.6908], ["N", 0.2661, 0.2295, 0.4634], ["O", 0.7236, 0.27, 0.9089], ["N", 0.9336, 0.1202, 0.5446], ["N", 0.2651, 0.5518, 0.8537], ["N", 0.1714, 0.0474, 0.8721], ["Al", 0.4134, 0.2755, 0.9063], ["Al", 0.278, 0.8342, 0.6902], ["Al", 0.5445, 0.1307, 0.7208], ["O", 0.4099, 0.1545, 0.8717], ["Al", 0.3953, 0.8975, 0.5668], ["O", 0.5951, 0.8847, 0.6303], ["Al", 0.1658, 0.7688, 0.5098], ["O", 0.7496, 0.0473, 0.6802], ["Al", 0.5159, 0.608, 0.7699], ["Al", 0.5821, 0.898, 0.9328], ["N", 0.5189, 0.6608, 0.8761], ["Al", 0.8868, 0.5032, 0.6959], ["N", 0.1556, 0.5634, 0.7532], ["Al", 0.1169, 0.0768, 0.6336], ["N", 0.1326, 0.3928, 0.6648], ["N", 0.9345, 0.8745, 0.6673], ["Al", 0.7539, 0.1944, 0.8637], ["O", 0.333, 0.4361, 0.7105], ["Al", 0.6087, 0.5144, 0.6714], ["Al", 0.0144, 0.5366, 0.9515], ["O", 0.8764, 0.0881, 0.8649], ["Al", 0.0355, 0.9623, 0.7012], ["N", 0.5159, 0.7606, 0.4853], ["N", 0.051, 0.116, 0.6806], ["Al", 0.5301, 0.124, 0.5528], ["N", 0.7511, 0.9415, 0.4931], ["O", 0.625, 0.1142, 0.4382], ["N", 0.6556, 0.0622, 0.8795], ["O", 0.9091, 0.9845, 0.7351], ["Al", 0.194, 0.8469, 0.6146], ["Al", 0.4111, 0.7659, 0.9044], ["N", 0.147, 0.2151, 0.5981], ["Al", 0.6208, 0.8613, 0.5088], ["Al", 0.7706, 0.9687, 0.8545], ["Al", 0.8407, 0.5609, 0.4904], ["Al", 0.0965, 0.5137, 0.8605], ["N", 0.8429, 0.3125, 0.5912], ["N", 0.2898, 0.9886, 0.7892], ["N", 0.9927, 0.0552, 0.468]]}, "definitions": "The barrier for holes is the channel's valence edge less the insulator's, and that for electrons is the insulator's conduction edge less the channel's. By our own rule, the glass's valence edge passes over one filled level for every 20 anions, which in oxides usually puts it 0.2 to 0.7 eV under the highest, and with nitrogen can put it further. Its conduction edge passes over up to as many empty levels that are spread over fewer than ten atoms.", "notes_on_the_results": {"why_null": "Most of this design's stacks have no gap, so charge can cross their interfaces and pin the line-up. The mean barriers are left null, as are those of each stack with no gap."}, "run_times": ["r²SCAN and HSE06 on the channel's crystal in our DFT code (8 atoms): 44 s on 16 vCPUs (Intel Xeon).", "melt, quench and vibrations of the glass with PET-MAD, 6 runs (135 atoms): 2,981 to 3,969 s each on 4 vCPUs (AMD EPYC).", "r²SCAN relaxation of the glass in our DFT code, 6 runs (135 atoms): 101 to 313 s each on 16 vCPUs (AMD EPYC, Intel Xeon).", "levels of the glass in our DFT code, once with HSE06 and twice with dielectric-dependent PBE0, 6 runs (135 atoms): 125 to 267 s each on 16 vCPUs (AMD EPYC).", "melt and quench of the insulator on the channel with PET-MAD, 10 runs (273 atoms): 662 to 1,898 s each on 16 vCPUs (AMD EPYC, Intel Xeon).", "r²SCAN relaxation of the stack in our DFT code, 10 runs (273 atoms): 222 to 711 s each on 16 vCPUs (AMD EPYC, Intel Xeon)."]}